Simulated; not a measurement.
{"formula": "Cs2TlYF6", "space_group": "Fm-3m", "property": "Bader charges", "method": {"name": "r²SCAN, with Bader's analysis of the density", "program": "our DFT code", "known_error": "In our tests on over 100 crystals, our DFT code's and VASP's mean charges of an element differed by 0.01 e in the median, and by about 0.3 e at most, in perchlorates, where our DFT code's match a calculation with all the electrons."}, "notes": ["A Bader charge is not an oxidation state: in a salt it's usually smaller, and in an alloy it also counts how the atoms share the space.", "Our own script averages the atoms' charges, and gives any maximum of the density on a bond between two like atoms of a non-metal or metalloid to those atoms.", "The values leave out spin–orbit coupling.", "The remaining notes are on the crystal's structure and ground state.", "The gap of a halide in r²SCAN is typically 25 to 35% too narrow, by our tests.", "With spin–orbit coupling a gap in r²SCAN is usually too narrow, so it needn't be nearer the real one than the gap without."], "values": {"mean_charges_e": {"Cs": 0.92, "Tl": 0.88, "Y": 2.35, "F": -0.85}, "mean_basin_volumes_Å3": {"Cs": 38.4, "Tl": 27.6, "Y": 12.1, "F": 18.0}}, "structure": {"cell": {"a": 9.645}, "sites": [["Cs", "8c", 0.25, 0.25, 0.25], ["Tl", "4a", 0, 0, 0], ["Y", "4b", 0.5, 0.5, 0.5], ["F", "24e", 0.2756, 0, 0]], "relaxed_in": "r²SCAN", "starting_structure": "a calculated one from the Materials Project"}, "ground_state": {"method": "r²SCAN", "program": "our DFT code", "energy_above_hull_meV_per_atom": 18, "magnetic_order": "none"}, "run_times": {"this_property": ["Our DFT code, r²SCAN single point with Bader charges (10 atoms, 6×6×6 k-mesh): 7 s on 4 vCPUs (Intel Xeon)."]}}